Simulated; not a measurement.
{"material": "amorphous Ca₀.₇Si₀.₃O₀.₉₅N₀.₂₄ on GaN", "family": "amorphous insulators on GaN and silicon carbide", "design": {"channel": "GaN", "host": "Ca", "guest": "Si", "share": 0.3, "nitrogen": 0.2}, "what": "band alignment of amorphous Ca₀.₇Si₀.₃O₀.₉₅N₀.₂₄ on GaN(0001)", "method": "The line-up is the mean of 10 stacks in r²SCAN, and the insulator's edges are the median of 6 vibrating cells in dielectric-dependent PBE0. All were quenched with the learned potential PET-MAD. The channel's edges are HSE06's, with spin–orbit coupling. The code is our DFT code, but for the channel's lattice and spin–orbit shift and the permittivity, which are VASP's. The interfaces are abrupt, with no interlayer. A stack has a gap if r²SCAN gives it over 0.3 eV at its one k-point. The others are averaged in, and the barriers are unsound if they are the majority. The optical permittivity is from r²SCAN in VASP.", "check_against_measurements": {"summary": "Barriers for holes were compared with 18 photoemission values from three groups, mostly of simple oxides on GaN. A change of insulator within one group's values was 0.63 eV off, against 1.03 eV for predicting no change, but among the metal oxides alone it was hardly better than predicting no change. Barriers for electrons failed the same check (1.6 eV off, no better than no change), and oxynitrides, the interface's own dipole and the other properties are unchecked.", "properties": {"barrier for holes": {"bar": "missed, with an error in a change of 0.63 eV, where 0.5 was allowed and predicting no change gives 1.03", "least_change_taken_as_resolved": "0.65 eV"}}, "failed": {"barrier for electrons": "an error in a change of 1.63 eV, against a bar of 0.50 and 1.60 for predicting no change"}}, "known_limit": "Against 12 measured cases on GaN and SiC, ten of this method's conduction edges were within about 0.8 eV, as often high as low. MgO's was about 3 eV too low, and that of an oxide of Al and Ti 1.5 eV too high. So a change in the barrier for electrons between insulators was no better than predicting none.", "caveats": ["By our own rule, a cell is partly crystallised if its cations' strongest Bragg peak is over half a perfect crystal's. Glassy ones have 0.15 to 0.4 of it, and some lie between.", "The hybrid's gaps of these glasses can miss those of real films by about 2 eV either way. Silica's is 9.9 eV against a measured 8.9 (Afanas'ev and Stesmans, 2000), and MgO's barriers on GaN are 2.3 eV for holes and 0.1 for electrons, against a measured 1.2 and 2.8 (Supardan and colleagues, 2019)."], "percent_of_stacks_with_a_gap": 60.0, "channel_gap_ev": 3.154, "values": {"electron_barrier_ev": 1.515, "hole_barrier_ev": 0.144, "insulator_gap_ev": 4.813}, "standard_errors_of_sampling": {"electron_barrier_ev": 0.211, "hole_barrier_ev": 0.223, "insulator_gap_ev": 0.126}, "partly_crystallised_but_counted_with_the_rest": {"stacks": "0 of 10", "cells_of_the_glass": "0 of 6"}, "definitions": "The barrier for holes is the channel's valence edge less the insulator's, and that for electrons is the insulator's conduction edge less the channel's. By our own rule, the glass's valence edge passes over one filled level for every 20 anions, which in oxides usually puts it 0.2 to 0.7 eV under the highest, and with nitrogen can put it further. Its conduction edge passes over up to as many empty levels that are spread over fewer than ten atoms.", "run_times": ["r²SCAN and HSE06 on the channel's crystal in our DFT code (4 atoms): 11 s on 16 vCPUs (Intel Xeon).", "melt, quench and vibrations of the glass with PET-MAD, 6 runs (116 atoms): 1,782 to 2,125 s each on 4 vCPUs (AMD EPYC).", "r²SCAN relaxation of the glass in our DFT code, 6 runs (116 atoms): 128 to 1,029 s each on 16 vCPUs (AMD EPYC, Intel Xeon).", "levels of the glass in our DFT code, once with HSE06 and twice with dielectric-dependent PBE0, 6 runs (116 atoms): 261 to 667 s each on 16 vCPUs (AMD EPYC, Intel Xeon).", "melt and quench of the insulator on the channel with PET-MAD, 10 runs (300 atoms): 845 to 1,968 s each on 16 vCPUs (AMD EPYC, Intel Xeon).", "r²SCAN relaxation of the stack in our DFT code, 10 runs (390 atoms): 412 to 1,618 s each on 16 vCPUs (AMD EPYC, Intel Xeon)."]}